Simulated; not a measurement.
{"step": "CH2NH2* → CHNH2* + H*", "face": "MnP-type RhSi(011)", "about": "Part of a network of reactions for the thermal atomic layer deposition of RhSi on itself. The slab was cut from the crystal at rev-vdW-DF2's lattice (a = 5.570, b = 3.107, c = 6.393 Å), and is 7.0 Å thick, with its lowest 50% of atoms held and Si outermost. In rev-vdW-DF2 it had the lowest surface energy of 38 endings of 9 low-index faces that aren't polar, each in its smallest cell, at chemical potentials midway between those of the film's equilibria with its two neighbouring solids. In rev-vdW-DF2's tests of this slab with Cl, CO and an adatom, a finer k-mesh than the energies' moved an energy of adsorption by up to 0.02 eV (1.2%), and more held layers by 0.05 eV (3.8%), where the percentages are of those energies' mean size. The film is taken to be this form of the crystal, though it may grow in another, or be amorphous.", "method": "Plane-wave PAW DFT in our DFT code. rev-vdW-DF2 made the structures and vibrations, from starts that learned potentials proposed, and r²SCAN+rVV10, optB88-vdW and RPBE are single points on those structures. optB88-vdW is close kin to rev-vdW-DF2, so their agreement shows little, and RPBE has no dispersion, so it binds large fragments too weakly. A star marks what is adsorbed. Each fragment is alone in its cell on a clean face, where a film that grows is crowded and rough. Energies are electronic, with no zero-point energy unless they say so. The slab is Rh48Si48, with its lowest 48 atoms held, in a cell of 1.58 nm² by 25 Å, with a dipole correction. Its k-mesh is 2×2 shifted for structures and 2×2 shifted for energies, which are extrapolated from a Gaussian smearing of 0.2 eV. Each energy had a search for lower electronic states. rev-vdW-DF2's also tested for a magnet, and the other methods have spin only where it found one. Wavenumbers are with the slab held still, so by the reduced mass the stretch of a bond to one of its atoms is too low, by up to about half where that atom is much the lighter. Reactants and products are each at their lowest found, and apart, from runs that aren't among those timed here. Atoms count as bonded within 1.22 times the sum of their covalent radii plus 0.1 Å, and hollows of different stacking aren't told apart.", "search": "The learned potential PET-MAD began 18 scans and 40 guesses with the bonds half made, and refined the lowest, which it also tried at 24 other places. Another learned potential climbed from 32 copies of the lowest tops. DFT tried 3 of the lowest paths, and a lower one may exist. Moves between sites and conformers are taken to be faster than the step. One calculator jumped between all these structures, which is the likely cause of any warning on its trajectory's energy.", "known_errors": ["Against 15 barriers of small molecules on Ru, Rh, Ir and NiAl, derived from measurements (three are those of functionals that match molecular beams, one of them RPBE), the mean absolute error was 0.41 eV (46% of the mean size) in rev-vdW-DF2, 0.50 (55%) in r²SCAN+rVV10, 0.35 (39%) in optB88-vdW and 0.16 (18%) in RPBE. On average rev-vdW-DF2 put the 7 from the gas 0.56 eV (77%) too low, the 5 splittings on the surface 0.29 eV (31%) too low and the 3 recombinations 0.28 eV (22%) too high. In rev-vdW-DF2, 29 differences between them of over 0.2 eV (0.87 on average) were 58% off, and 86% had the right sign. So rev-vdW-DF2 missed our pass mark (0.2 eV and 25%, with differences under 50% off and 85% right in sign). RPBE met it. Trends between faces are barely tested. No measured case had a halogen, a precursor or a large ligand, or was on Mo or a silicide.", "A random 162 steps were searched again on PET-MAD alone, about three times as hard and from another seed. In rev-vdW-DF2 its top was over 0.1 eV lower (about 14% of a typical barrier) in 24, and that much higher in 11. Only 10 of the lower ones were converged saddles that lead to the products, and those were at most 0.5 eV lower.", "As a test of the program alone, VASP made r²SCAN+rVV10 single points on the same structures for 1099 steps of smaller fragments without spin. Its barriers differed from our DFT code's by a mean 0.004 eV (0.6% of their mean size), and by at most 0.03."], "outcome": "The top is a saddle that was converged on DFT's forces, with a negative curvature along its mode. DFT relaxations from its two sides gave the structures before and after it. Those could stop at 0.05 eV/Å, so either may be a shelf and no true minimum.", "top_above_the_reactants_eV": {"rev-vdW-DF2": 0.81, "r²SCAN+rVV10": 0.88, "optB88-vdW": 0.83, "RPBE": 0.79, "range": "0.09 eV, 11% of their mean size (0.07 eV without RPBE)"}, "reaction_energy_eV": {"rev-vdW-DF2": 0.43, "r²SCAN+rVV10": 0.46, "optB88-vdW": 0.38, "RPBE": 0.35, "range": "0.11 eV, 27% of their mean size (0.08 eV without RPBE)", "signs": "agree"}, "rates": {"about": "By transition-state theory, at kT/h over the highest in free energy of the top and the two sides, with no tunnelling, diffusion or count of equivalent paths. Where two fragments meet, a constant is per site, and is to be multiplied by both coverages. The adsorbate's atoms vibrate harmonically on a rigid slab, with imaginary modes and those under 50 cm⁻¹ raised to that, which understates the entropy of what is loosely bound.", "°C": [200, 300, 400], "forward": {"rev-vdW-DF2_zero_point_change_to_the_top_eV": -0.19, "rev-vdW-DF2_prefactor_over_the_top_at_300_°C_per_s": "2.0e+13", "log10_rate_constant_per_s": {"rev-vdW-DF2": [6.6, 7.9, 8.7], "r²SCAN+rVV10": [5.9, 7.2, 8.2], "optB88-vdW": [6.4, 7.7, 8.6], "RPBE": [6.8, 8.0, 8.9], "range": [0.9, 0.8, 0.7], "range_without_RPBE": [0.7, 0.7, 0.5]}}, "backward": {"rev-vdW-DF2_zero_point_change_to_the_top_eV": -0.06, "rev-vdW-DF2_prefactor_over_the_top_at_300_°C_per_s": "3.5e+12", "log10_rate_constant_per_s": {"rev-vdW-DF2": [9.1, 9.7, 10.2], "r²SCAN+rVV10": [8.6, 9.3, 9.8], "optB88-vdW": [8.4, 9.1, 9.7], "RPBE": [8.4, 9.2, 9.7], "range": [0.7, 0.6, 0.5], "range_without_RPBE": [0.7, 0.6, 0.5]}}}, "in_rev-vdW-DF2": {"apart": {"CH2NH2*": "C to 1 Si; N to 1 Rh", "CHNH2*": "C to 1 Si", "H*": "H to 1 Si"}, "along_the_path": {"before": {"eV_against_the_top_on_the_structures_mesh": -0.8, "parting_C1–H3_Å": 1.1, "bonded": "C to 1 Si; N to 1 Rh"}, "top": {"eV_against_the_top_on_the_structures_mesh": 0.0, "parting_C1–H3_Å": 1.59, "bonded": "C to 1 Si; H to 1 Rh"}, "after": {"eV_against_the_top_on_the_structures_mesh": -0.24, "parting_C1–H3_Å": 2.71, "bonded": "C to 1 Si; H to 2 Rh"}}, "at_the_top": {"bonds_to_the_slab_Å": {"C1–Si(s)": [1.9], "H3–Rh(s)": [1.71]}, "own_bonds_Å": {"C1–H2": 1.1, "C1–N4": 1.34, "N4–H5": 1.03, "N4–H6": 1.02}, "bader_charge_e": -0.4, "bader_charges_e": {"C1": -0.09, "H2": 0.07, "H3": -0.07, "N4": -1.11, "H5": 0.4, "H6": 0.4}, "work_function_eV": {"clean": 4.84, "with_it": 4.29}, "d_band_centre_of_the_bonded_atoms_when_clean_eV": -2.06, "largest_move_of_a_slab_atom_Å": 0.21, "wavenumbers_cm-1": "477i 88 113 273 289 479 534 622 662 914 1063 1257 1333 1426 1588 3023 3300 3487", "structure_Å": "C1 0.00 0.00 1.81; H2 -0.01 0.89 2.46; H3 1.09 0.66 0.86; N4 0.45 -1.13 2.39; H5 0.47 -1.98 1.83; H6 1.10 -1.09 3.17; Si(s) -1.00 0.01 0.20; Rh(s) 0.99 1.19 -0.77"}}, "run_times": ["a search for a fragment's poses with the learned potential PET-MAD (102 atoms): 192 s on 16 vCPUs (AMD EPYC).", "a search for a step's saddles with the learned potential PET-MAD (102 atoms): 3,464 s on 16 vCPUs (Intel Xeon).", "rev-vdW-DF2 search for a saddle and its ends in our DFT code, with the learned potential PET-MAD choosing the steps, 2 runs (102 atoms): 804 to 1,133 s each on 16 vCPUs (AMD EPYC).", "rev-vdW-DF2 relaxation of a slab in our DFT code (96 atoms): 34 s on 16 vCPUs (AMD EPYC).", "rev-vdW-DF2 single point on a slab in our DFT code, with a search for lower electronic states, 3 runs (96 to 102 atoms): 30 to 245 s each on 16 vCPUs (AMD EPYC).", "r²SCAN+rVV10 single point on a slab in our DFT code, with a search for lower electronic states, 2 runs (96 to 102 atoms): 138 to 266 s each on 16 vCPUs (AMD EPYC, Intel Xeon).", "optB88-vdW single point on a slab in our DFT code, with a search for lower electronic states, 2 runs (96 to 102 atoms): 26 to 47 s each on 16 vCPUs (AMD EPYC).", "RPBE single point on a slab in our DFT code, with a search for lower electronic states, 2 runs (96 to 102 atoms): 19 to 44 s each on 16 vCPUs (AMD EPYC, Intel Xeon).", "searches for saddles and their ends with a learned potential, and not DFT (102 atoms): 24 s on one shared H100.", "rev-vdW-DF2 force constants of an adsorbate by finite differences in our DFT code (102 atoms): 643 s on 16 vCPUs (AMD EPYC)."]}